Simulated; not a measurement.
{"formula": "Ba2CaNi3F12", "space_group": "R-3m", "property": "a calculation that gave no result", "of": {"calculation": "magnetocrystalline anisotropy", "settings": {"functional": "r2SCAN", "self-consistent": false}}, "method": {"name": "magnetocrystalline anisotropy, for the crystal as relaxed in r²SCAN+U (U = 2.4 eV on Ni)", "program": "dft"}, "notes": ["The remaining notes are on the crystal's structure and ground state.", "In our tests on five chlorides and bromides, the gap in r²SCAN with a U was up to 1.5 eV too narrow. We have tested no fluoride, whose gap may be several eV too narrow.", "r²SCAN+U can choose the wrong magnetic order, or give one to a crystal that really has none."], "caution": "The crystal's structure or ground state is in some doubt; see the notes after the results.", "structure": {"cell": {"a": 7.212, "c": 16.777}, "sites": [["Ba", "6c", 0, 0, 0.3883], ["Ca", "3a", 0, 0, 0], ["Ni", "9d", 0.5, 0, 0.5], ["F", "18h", 0.1375, 0.8625, 0.1411], ["F", "18h", 0.1486, 0.8514, 0.7141]], "relaxed_in": "r²SCAN+U (U = 2.4 eV on Ni)", "starting_structure": "a calculated one from the Alexandria database"}, "ground_state": {"method": "r²SCAN+U", "program": "dft", "energy_above_hull_meV_per_atom": 92, "magnetic_order": "ferrimagnetic", "kind_of_order_is_decided_in_this_method": false}, "notes_on_the_results": {"notes": ["The anisotropy is not settled, since the spins' response to spin–orbit coupling comes out unstable. An unstable response may be the method's fault, or the calculated collinear order may be no minimum.", "The remaining notes are on the crystal's structure and ground state.", "The magnetic order is undecided, since the lowest states are too close to rank with confidence."]}, "run_times": {"this_calculation": ["r²SCAN single point with force-theorem magnetic anisotropy, stopped by an error, 3 runs (18 atoms, 50 k-points, spin-polarised): 39 to 56 s each on 16 vCPUs (AMD EPYC), summing to 2.3 min."]}}